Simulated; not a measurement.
{"formula": "PtTi3S8", "space_group": "R-3m", "property": "spin–orbit splittings at the band edges", "method": {"name": "r²SCAN with spin–orbit coupling", "program": "dft", "known_error": "In our tests on 11 semiconductors with no atom heavier than tellurium, r²SCAN's split-off energies were typically 5% under the measured ones (in Carrier and Wei, arXiv:cond-mat/0403409), while its gaps are usually too narrow, and its spin splittings have had only one test against measurement (Sakano et al., arXiv:1205.3005)."}, "notes": ["The bands, and so the gap, were made self-consistent with spin–orbit coupling, with no atom moved.", "The crystal has an inversion, which with time reversal keeps every level twofold, so no band's spins are split."], "caution": "The crystal's structure or ground state is in some doubt; see the notes after the results.", "structure": {"cell": {"a": 6.796, "c": 17.798}, "sites": [["Pt", "3a", 0, 0, 0], ["Ti", "9e", 0.5, 0, 0], ["S", "6c", 0, 0, 0.2546], ["S", "18h", 0.1652, 0.8348, 0.0799]], "relaxed_in": "r²SCAN+rVV10", "starting_structure": "a calculated one from the Alexandria database"}, "values": {"r²SCAN_gap_without_the_coupling_eV": 0.32, "r²SCAN_gap_with_the_coupling_eV": 0.25, "valence_top_at": "Γ", "conduction_bottom_at": "Γ", "valence_spin_splitting_meV": 0, "valence_spin_splitting_coefficient_α_eV_Å": 0, "conduction_spin_splitting_meV": 0, "conduction_spin_splitting_coefficient_α_eV_Å": 0}, "ground_state": {"method": "r²SCAN+rVV10", "program": "dft", "energy_above_hull_meV_per_atom": 63, "magnetic_order": "none"}, "notes_on_the_results": {"notes": ["Without the coupling, neither edge is a threefold level that lies clear of the other bands, so no split-off energy is given.", "The remaining notes are on the crystal's structure and ground state.", "The crystal's relaxation began in space group C2/m with 12 atoms in the primitive cell, and ended within 0.03 Å of the higher symmetry of space group R-3m.", "In r²SCAN+rVV10, a gap as narrow as this crystal's is often half the real one, or less."]}, "run_times": {"this_property": ["r²SCAN single point, 2 runs (12 atoms): 10 s (48 k-points) and 17 s (180 k-points) on 4 vCPUs (AMD EPYC).", "r²SCAN single point with band energies (12 atoms, 105 k-points, bands at 150 k-points): 16 s on 16 vCPUs (AMD EPYC).", "r²SCAN single point with band energies (12 atoms, 105 k-points, bands at 5 k-points): 12 s on 4 vCPUs (AMD EPYC).", "r²SCAN+SOC single point with band energies (12 atoms, 4×4×4 k-mesh, with a search for the band edges over many further k-points): 14 s on 16 vCPUs (AMD EPYC).", "Together these used 11 vCPU-minutes."]}}